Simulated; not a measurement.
{"step": "a step that breaks C4–H283 and C4–H284 and forms H283–H284, which the search gave in place of C–H + H on an anion → bare C + H₂, in a cell of charge +1", "site": "a dangling bond on C, backed by three Si", "place": "0.8 Å into the 4H-SiC from interface 2, the C face, (000-1), of 4H-SiC under SiO₂", "stack": "SiO₂ on the polar faces of 4H-SiC", "model": "The clean cell has 282 atoms and is 11.1 × 11.1 Å in the plane. It repeats 15 Å of 4H-SiC and 11 Å of amorphous SiO₂, with no vacuum. In the plane the 4H-SiC has r²SCAN's lattice constant (a = 3.078 Å). The film is one small, fully bonded network of about 2.2 g/cm³, which stands in for the glass. Interface 1 has 11 Si–O bonds to the film, with one C adatom on three Si. Interface 2 has eight C–Si and three C–O bonds to the film. The cell is one of 48 networks that were annealed by switching bonds under a model of springs, with eight H atoms on chosen sorts of site. The learned potential PET-MAD relaxed the lowest, and r²SCAN chose among eight for a low energy, a clean gap, a small field in the channel and a usual density. The cell was aged until 47 anneals and pushes with PET-MAD proposed nothing that r²SCAN put 0.01 eV lower. r²SCAN then relaxed its atoms and its period. A real interface has many local structures, and this is only one.", "method": "Plane-wave PAW DFT in our DFT code, with waves that fade out about a cutoff of 510 eV and end at 561, the one k-point (¼, ¼, ¼) and 0.01 eV of Gaussian smearing. A model of springs sketched routes for this step, with its possible partners and the sides from which they meet. PET-MAD and another learned potential followed those, and proposed 4 routes. The meta-GGA r²SCAN took a single point at each one's top, and relaxed the ends of each, with all atoms free in a fixed lattice. It ran a climbing-image nudged elastic band of five inner images on 1 of them. The screened hybrid HSE06 then relaxed that route's ends and band again. The values in the double range-separated hybrid HISS are single points on HSE06's structures. A charge's periodic images are removed by this study's own solution of Komsa and Pasquarello's model for layered dielectrics. A band edge is the bulk's in the same functional, lined up by the potential in its layer. Every functional's start, top and end were solved with a search for lower electronic states. This is one step at one site of one model, and another mechanism can be lower. The energies have no vibrations, tunnelling or temperature.", "known_errors": "Against 10 measured activation energies of H₂'s reaction with dangling bonds and of the H's loss, with zero-point terms, HSE06 was 0.35 eV off on average (16% of their size). That missed our marks, but beat predicting no change between like cases. The others' mean misses were: HISS 0.36 eV (17%), r²SCAN 0.39 eV (18%). At the Si and Ge of a channel, its barriers counted from H₂ in the gas were on average 0.33 eV too low (21%), and its energies to free an H atom 0.48 eV too high (18%). Some of the measured barriers count from H₂ dissolved in the oxide, which could move that first error by 0.1 eV (6%) either way. Those are all in Si, SiGe, SiC or SiO₂, and no other material's, passivant's or step's energy was checked. This stack's HSE06 barrier for holes from 4H-SiC into amorphous SiO₂, at its (0001) face, is 0.64 eV (23%) under the median of 4 laboratories' measurements, which span 1.1 eV. This stack's HSE06 barrier for electrons from the valence edge of 4H-SiC into amorphous SiO₂, at its (0001) face, is 0.72 eV (12%) under one laboratory's measurement. In 162 cases drawn at random, a wider search from another seed found a top over 0.1 eV lower in r²SCAN for 11, by up to 1.05 eV (65% of its barrier). In 124 cases, VASP's r²SCAN barrier on the same structures differed by 0.01 eV on average (0.9%). A site alone was relaxed once from the clean stack's structure, with no search for lower forms. ", "notes": ["The path was begun for the named step, so a more direct one between these ends can be much lower.", "In HSE06 and r²SCAN the step between the relaxed ends differs from its name, as H284 starts bonded to C4.", "In HSE06 and r²SCAN the top still has the end's bonds unstretched. They change between other images, where a top of their own wasn't climbed, and could be higher.", "In r²SCAN the top has a hole in the stack's own bands, or on atoms further from the site. Its energy then may depend on this thin cell, so no barrier or reaction energy uses it.", "In r²SCAN the end has a hole in the stack's own bands, or on atoms further from the site. Its energy then may depend on this thin cell, so no barrier or reaction energy uses it."], "conventions": "The reaction energy is the end's less the start's. Each is this route's own local minimum, with the reactants or the products side by side, and their lowest form can lie well under it. Atoms keep their numbers in the clean stack, but for added ones and the site's own H, which follow those, and z runs across the layers. Each near atom is given in one periodic image, so a bond may cross the cell's edge. An IAO charge is an atom's charge in our DFT code's intrinsic atomic orbitals. This thin cell's gap is wider than the bulk's, so it can hold a carrier on atoms that it would leave in a thick layer.", "bonds_in_HSE06": {"broken": ["C4–H283", "C4–H284"], "formed": ["H283–H284"]}, "barrier_eV": {"HSE06": 2.98, "HISS": 3.11}, "reverse_barrier_eV": {"HSE06": 0.95, "HISS": 0.92}, "reaction_energy_eV": {"HSE06": 2.03, "HISS": 2.19}, "eV over the neutral dangling bond alone, H₂ in the gas and a hole at the valence edge of 4H-SiC": {"start": {"HSE06": -1.87, "HISS": -2.09, "r²SCAN": -1.34}, "top": {"HSE06": 1.11, "HISS": 1.02}, "end": {"HSE06": 0.16, "HISS": 0.1}}, "agreement_of_the_functionals": {"spread_of_the_barrier": "0.13 eV, or 4% of HSE06's barrier", "all_give_the_reaction_energy_one_sign": true}, "paths": {"HSE06": {"distance_along_it_angstrom": [0.0, 1.62, 3.47, 5.26, 7.4, 8.92, 10.91], "uncorrected_energy_eV": [0.0, 2.49, 3.04, 2.59, 2.28, 2.21, 2.12], "lengths_angstrom": {"C4–H283": [1.11, 2.29, 3.49, 4.56, 5.97, 6.88, 7.51], "C4–H284": [1.13, 2.16, 3.47, 4.81, 5.96, 6.39, 7.27], "O271–H284": [1.99, 2.11, 2.11, 2.91, 3.97, 4.1, 4.49], "H283–H284": [1.47, 0.76, 0.74, 0.74, 0.74, 0.74, 0.74]}}, "r²SCAN": {"note": "These energies are of the electronic state that the band followed. With the atoms unmoved, the search for lower states lowered the top by 0.16 eV and the end by 0.14 eV. Only the start, top and end were searched.", "distance_along_it_angstrom": [0.0, 1.05, 2.39, 3.57, 5.53, 7.12, 8.62], "uncorrected_energy_eV": [0.0, 1.84, 2.46, 2.71, 2.22, 2.0, 1.88], "lengths_angstrom": {"C4–H283": [1.11, 1.69, 2.78, 3.44, 4.63, 5.59, 6.63], "C4–H284": [1.13, 1.64, 2.63, 3.48, 4.93, 5.79, 6.22], "O271–H284": [2.0, 2.09, 2.08, 2.15, 3.07, 3.88, 4.43], "H283–H284": [1.47, 0.82, 0.74, 0.74, 0.73, 0.74, 0.74]}}}, "hydrogen's_vibrations_in_r²SCAN": {"moving_atoms_with_all_others_held": ["H283", "H284"], "harmonic_modes_per_cm": {"start": [511, 588, 933, 1266, 2567, 2783], "top": ["311i", 235, 463, 715, 961, 4492], "end": [170, 260, 327, 356, 439, 4439]}, "zero_point_energy_to_add_eV": {"barrier": {"H": -0.11, "D": -0.078}, "reverse_barrier": {"H": 0.054, "D": 0.038}, "reaction_energy": {"H": -0.165, "D": -0.116}}}, "rates": {"about": "Estimates as (kT/h) exp(−barrier/kT), with any zero-point term above, and with no entropy or tunnelling. They are for atoms that already lie as at that end, so the supply of a reactant isn't in them. A barrier under 0.15 eV has none, nor has a path with no top between its ends, or an end that is held or that lies over a dip. The isotope ratio is from the harmonic partition functions of the modes above. An error of 0.1 eV is a factor of 18 at 125 °C, and of 6 at 400 °C.", "forward at 125 °C": {"log10_per_second": {"HSE06": -23.4, "HISS": -25.1}, "spread_in_decades": 1.7, "rate_over_that_with_D_for_every_moving_H": 2.1}, "forward at 400 °C": {"log10_per_second": {"HSE06": -8.3, "HISS": -9.3}, "spread_in_decades": 1.0, "rate_over_that_with_D_for_every_moving_H": 1.5}, "reverse at 125 °C": {"log10_per_second": {"HSE06": 0.2, "HISS": 0.6}, "spread_in_decades": 0.4, "rate_over_that_with_D_for_every_moving_H": 1.0}, "reverse at 400 °C": {"log10_per_second": {"HSE06": 5.6, "HISS": 5.9}, "spread_in_decades": 0.3, "rate_over_that_with_D_for_every_moving_H": 1.2}}, "electrons_in_HSE06": {"gap of 4H-SiC, eV": 3.13, "start": {"iao_charges": {"H283": 0.26, "H284": 0.28, "C4": -0.97, "O271": -0.65}}, "top": {"iao_charges": {"H283": 0.01, "H284": -0.01, "C4": -0.58, "O271": -0.67}, "localised orbitals over the valence edge of 4H-SiC": [{"eV": 0.23, "spin": "both", "filling": 0.0, "largest_shares": {"C4": 0.52}}]}, "end": {"iao_charges": {"H283": 0.0, "H284": 0.0, "C4": -0.58, "O271": -0.66}, "localised orbitals over the valence edge of 4H-SiC": [{"eV": 0.25, "spin": "both", "filling": 0.0, "largest_shares": {"C4": 0.53}}]}}, "ends_in_HSE06": {"start": [{"atom": "H283", "bonds_angstrom": {"C4": 1.111}}, {"atom": "H284", "bonds_angstrom": {"C4": 1.128}}, {"atom": "C4", "bonds_angstrom": {"H283": 1.111, "H284": 1.128, "Si30": 1.906, "Si18": 2.008, "Si21": 2.03}}, {"atom": "O271", "bonds_angstrom": {"C14": 1.445, "Si214": 1.642}, "bond_angles_degrees": [126.3]}], "end": [{"atom": "H283", "bonds_angstrom": {"H284": 0.744}}, {"atom": "H284", "bonds_angstrom": {"H283": 0.744}}, {"atom": "C4", "bonds_angstrom": {"Si30": 1.862, "Si18": 1.865, "Si21": 1.868}, "bond_angles_degrees": [116.7, 118.5, 119.0]}, {"atom": "O271", "bonds_angstrom": {"C14": 1.443, "Si214": 1.629}, "bond_angles_degrees": [127.0]}]}, "near_atoms_in_HSE06_angstrom": {"start": {"H284": [0.82, -0.01, 1.88], "H283": [1.82, 1.07, 1.77], "O271": [-0.42, -1.48, 1.36], "O261": [0.92, -1.52, -0.81], "O262": [-2.38, -0.08, 0.28], "O282": [-0.36, 2.07, 0.34], "Si214": [0.55, -2.44, 0.45], "O273": [3.16, -0.38, 0.03], "C14": [-0.67, -1.61, 2.78], "C15": [-1.62, 1.34, 2.67], "C4": [1.34, 0.62, 2.66], "O251": [2.02, 2.9, 0.35], "O256": [1.96, -2.66, 1.28], "Si198": [0.55, 3.33, 0.87], "Si18": [1.02, -1.2, 3.46], "Si30": [0.05, 1.84, 3.35], "O242": [-0.25, -3.83, 0.13], "Si28": [-2.03, -0.37, 3.33], "C3": [2.21, -2.41, 2.68], "O249": [-3.99, -2.33, 0.3], "Si206": [3.53, 3.0, 0.89], "Si21": [3.19, 1.1, 3.34], "Si25": [-1.13, -3.38, 3.36], "O276": [-1.85, -3.08, -3.9], "C11": [3.52, 2.84, 2.74], "C33": [1.01, -1.12, 5.27], "O245": [-2.29, -0.24, -4.99], "C45": [0.12, 1.82, 5.22], "O254": [-4.21, 1.24, -4.03], "C36": [3.12, 1.1, 5.2], "H189": [-4.25, -2.37, -4.31]}, "top, those over 0.1 Å from the start": {"H284": [0.0, 0.0, 0.0], "H283": [0.31, 0.64, -0.2], "O261": [1.0, -1.67, -0.86], "O282": [-0.52, 2.37, 0.35], "C4": [1.41, 0.63, 3.11], "Si198": [0.56, 3.43, 0.91]}, "end, those over 0.1 Å from the start": {"H284": [-3.19, -1.26, -2.19], "H283": [-3.6, -0.66, -2.32], "C4": [1.42, 0.62, 3.11]}}, "other_routes_in_r²SCAN": ["Its end relaxed to quite another structure.", "Its end relaxed to quite another structure."], "run_times": ["r²SCAN relaxation in our DFT code (282 atoms): 48 s on 16 vCPUs (AMD EPYC).", "r²SCAN single point with a search for lower states in our DFT code, 5 runs (281 to 283 atoms): 100 to 515 s each on 16 vCPUs (AMD EPYC, AMD EPYC 9755, Intel Xeon).", "sketches of the reaction's routes from a model of springs: 2 s on 2 vCPUs (AMD EPYC).", "searches for saddles and their ends with a learned potential, and not DFT (283 atoms): 38 s on one shared H100.", "r²SCAN single point in our DFT code, 4 runs (283 atoms): 60 to 151 s each on 16 vCPUs (AMD EPYC, Intel Xeon 6975P-C, Intel Xeon Platinum 8259CL, Intel Xeon Platinum 8488C).", "r²SCAN relaxation of a reaction's end in our DFT code, 10 runs (281 to 283 atoms): 113 to 1,244 s each on 16 vCPUs (AMD EPYC, AMD EPYC 9755, Intel Xeon, Intel Xeon 6975P-C).", "search of the reaction's routes with the learned potential PET-MAD (283 atoms): 1,128 s on 16 vCPUs (AMD EPYC).", "r²SCAN elastic band in our DFT code (283 atoms): 1,336 s on 16 vCPUs (Intel Xeon).", "HSE06 single point with a search for lower states in our DFT code (283 atoms): 2,826 s on 32 vCPUs (Intel Xeon).", "HSE06 single point with a search for lower states in our DFT code, 3 runs (281 to 282 atoms): 27 to 29 s each on one H200.", "HSE06 relaxation in our DFT code (282 atoms): 221 s on 16 vCPUs (AMD EPYC).", "HSE06 relaxation of a reaction's end in our DFT code, 2 runs (283 atoms): 15 to 24 s each on one H100.", "HSE06 elastic band in our DFT code (283 atoms): 102 s on one H100.", "HSE06 single point with a search for lower states in our DFT code, 3 runs (283 atoms): 30 to 35 s each on one H100.", "HSE06 relaxation of a reaction's end in our DFT code (281 atoms): 21 s on one H200.", "HISS single point with a search for lower states in our DFT code, 3 runs (283 atoms): 45 to 64 s each on one H100.", "HISS single point with a search for lower states in our DFT code, 2 runs (281 to 282 atoms): 43 to 53 s each on one H200.", "r²SCAN displacements of hydrogen in our DFT code, 3 runs (283 atoms): 323 to 569 s each on 16 vCPUs (AMD EPYC 9755, Intel Xeon)."]}